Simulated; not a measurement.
{"formula": "KSnAs", "space_group": "P6_3mc", "property": "Pockels effect", "method": {"name": "r²SCAN perturbation theory for χ⁽²⁾, the Raman tensors and the Born charges, and r²SCAN+rVV10 finite displacements for the vibrations at Γ, in a clamped cell at 0 K and at low optical frequency", "program": "The DFT code, with our own scripts for combining those by Veithen, Gonze and Ghosez's formula", "known_error": "In our tests on three crystals whose gaps in r²SCAN are under 1.5 eV, CdSe's r was 0.9 times the measured one, GaAs's 1.4 times, and CuCl's had the wrong sign."}, "notes": ["r is in Voigt's notation, with x along a and z along c. Symmetry gives the entries that aren't listed, and all change sign in the inverted crystal.", "Each largest value is over all polarisations of the light and directions of the field. The field's sense, which isn't given, is the one that makes r positive, and its parts' signs follow that.", "A field E changes the refractive index n by −n³rE/2.", "The values leave out spin–orbit coupling."], "caution": "The crystal's structure or ground state is in some doubt; see the notes after the results.", "structure": {"cell": {"a": 4.115, "c": 12.682}, "sites": [["K", "2b", "1/3", "2/3", 0], ["Sn", "2a", 0, 0, 0.2181], ["As", "2b", "1/3", "2/3", 0.3221]], "relaxed_in": "r²SCAN+rVV10", "starting_structure": "a measured one from the Crystallography Open Database"}, "values": {"largest_r_pm_per_V": 5.97, "largest_n3r_pm_per_V": 92.5, "largest_n3r_over_the_permittivity_along_the_field_pm_per_V": 10.6, "of_the_largest_r": {"light_polarised": "along c", "field": "along c", "electrons_part_pm_per_V": 7.29, "ions_part_pm_per_V": -1.32, "clamped_permittivity_along_the_field": 8.73, "vibrations_that_give_most": [{"frequency_cm-1": 135, "part_pm_per_V": -0.83, "kinetic_energy": "83% on K"}, {"frequency_cm-1": 216, "part_pm_per_V": -0.48, "kinetic_energy": "60% on As and 40% on Sn"}]}, "r_pm_per_V": {"r33": 5.97, "r51": 0.79, "r13": -0.34}, "electrons_parts_pm_per_V": {"r33": 7.29, "r51": 0.2, "r13": 0.12}, "ions_parts_pm_per_V": {"r33": -1.32, "r51": 0.6, "r13": -0.46}, "refractive_indices_for_light_polarised": {"across c": 3.164, "along c": 2.493}}, "ground_state": {"method": "r²SCAN+rVV10", "program": "dft", "energy_above_hull_meV_per_atom": 0, "magnetic_order": "none"}, "notes_on_the_results": {"notes": ["The electrons' response keeps r²SCAN's own gap, which is about 0.8 eV on its k-mesh, though a mesh can miss the band edges. The cell is clamped, as above its acoustic resonances, so the part that a piezoelectric strain adds is left out.", "The product n³r is largest for about the same light and field as r.", "The ratio of n³r to the clamped permittivity along the field is largest for about the same light and field as r.", "The remaining notes are on the crystal's structure and ground state.", "At its size, the gap in r²SCAN+rVV10 is typically 20 to 40% too narrow, by our tests, and can be under half the real one."]}, "run_times": {"this_property": ["r²SCAN DFPT Raman tensors and χ⁽²⁾ with their ground state (6 atoms, 72 k-points, 1,125-point k-mesh for the density and further k-points of its own for the field's response): 4.1 min on 16 vCPUs (AMD EPYC).", "r²SCAN+rVV10 finite-difference Γ-point phonons with their ground state (6 atoms, 243 k-points): 21 s on 16 vCPUs (AMD EPYC).", "r²SCAN DFPT permittivity and Born charges with their ground state (6 atoms, 243 k-points, further k-points of its own for the field's response): 57 s on 16 vCPUs (AMD EPYC).", "Together these used 87 vCPU-minutes."]}}